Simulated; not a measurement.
{"formula": "Y2SiO5", "space_group": "P2_1/c", "property": "point defect", "of": {"defect": "Al on Si's site"}, "method": {"name": "r²SCAN supercell at one k-point, searched from several starting structures in PBEsol, corrected for its size, and set against HSE06's band edges", "program": "VASP 6.6.1, with our DFT code for the band edges and the permittivity, and pydefect 0.10.1 for the correction", "known_error": "Twenty-four acceptors' levels were 0.26 eV from measured ones on average, and mostly too deep; formation energies were 0.5 eV off for Schottky and Frenkel pairs, nearly all in halides, and a like calculation of neutral oxygen vacancies was 0.8 eV off."}, "notes": ["Charges from +1 to −1 were calculated, in a supercell of 64 atoms whose images lie 9.6 Å apart. There, at one mean-value k-point, away from Γ, VASP relaxed eight defect structures with PBEsol, and then, with r²SCAN, the best at each charge that the defect held. A relaxation stops, often at its first step in the second functional, once it is predicted to gain under 4 meV more in the first or 8 meV in the second, and that gain is counted. One that runs out of steps may have up to 50 meV left. The size correction (after Kumagai and Oba) uses a static permittivity of 12.0 to 13.8 by axis.", "Each charge's spin was chosen in PBEsol, at a k-point that splits degenerate levels, so a higher one may be the true one. Only the nearest neighbours are listed, so longer bonds may be left out. HSE06 often makes so wide a gap too narrow, by a few tenths of an eV or, in the widest, by over 2 eV, so levels may lie further from one edge or both than is given, and one just inside the true gap may be missed. The edges' error also passes into the formation energies of charged states, and of those with a shallow or localised carrier.", "The remaining notes are on the crystal's structure and ground state.", "The gap in r²SCAN is typically 20 to 30% too narrow, by our tests."], "caution": "Some of these results are doubtful; see the notes after them.", "values": {"host_band_gap_eV": 6.52, "stable_charges": [0, -1], "further_charges_may_be_stable": true, "transition_levels": [{"charges": "0/-1", "above_valence_band_eV": 1.26, "below_conduction_band_eV": 5.26}], "formation_energy_with_fermi_level_at_valence_band_top_eV": {"0": 1.89, "-1": 3.15}, "formation_energy_with_fermi_level_in_mid_gap_eV": -0.11, "growth_for_these_energies": {"favours_the_defect": "most", "chemical_potentials_from_elements_at_0_K_eV": {"Al": -6.86, "Si": -7.6}, "in_equilibrium_with": ["O₂ gas at 1000 K and 1 bar", "solid Y₂O₃ from the Materials Project", "solid YAlO₃ from the Materials Project"]}, "unpaired_electrons": {"0": 1, "-1": 0}, "capture_of_a_carrier": {"charge_before": 0, "captures": "electron", "zero_phonon_line_eV": 5.26, "relaxation_energy_eV": 1.19, "mean_phonon_energy_meV": 68, "huang_rhys_factor": 17.5, "classical_barrier_to_nonradiative_capture_eV": 3.48, "emission_peak_if_radiative_eV": 4.07, "emission_width_at_300_K_eV": 0.72}}, "structure": {"cell": {"a": 9.051, "b": 6.872, "c": 6.689, "beta": 106.13}, "sites": [["Y", "4e", 0.0268, 0.1253, 0.2325], ["Y", "4e", 0.3763, 0.1394, 0.0621], ["Si", "4e", 0.2995, 0.5884, 0.0277], ["O", "4e", 0.1153, 0.6352, 0.9922], ["O", "4e", 0.1139, 0.119, 0.94], ["O", "4e", 0.292, 0.0713, 0.3404], ["O", "4e", 0.3747, 0.0487, 0.728], ["O", "4e", 0.3961, 0.7188, 0.5216]], "relaxed_in": "r²SCAN", "starting_structure": "a calculated one from the Open Quantum Materials Database"}, "ground_state": {"method": "r²SCAN", "program": "our DFT code", "energy_above_hull_meV_per_atom": 12, "magnetic_order": "none"}, "notes_on_the_results": {"notes": ["Aligned by the mean electrostatic potential, HSE06's valence-band top lies 0.80 eV below r²SCAN's, and its conduction-band bottom 0.31 eV above r²SCAN's, whose gap is 5.41 eV with the supercell's settings. Unless it is said below, a deep level stays put while those edges move, so its depth changes by that edge's shift.", "At a charge of −1, it has 4 O at 1.70 to 1.77 Å, where Si had 4 O at 1.59 to 1.65 Å. At a charge of 0, with one unpaired electron and 56% of the atoms' spin on one O, it has 4 O at 1.72 to 1.78 Å, where Si had 4 O at 1.59 to 1.65 Å. At a charge of +1, with two unpaired electrons and 84% of the atoms' spin on four O, it has 4 O at 1.72 to 1.76 Å, where Si had 4 O at 1.59 to 1.65 Å.", "At a charge of 0 the defect can capture an electron from the conduction-band bottom, which frees 5.26 eV. The atoms then move, by 2.2 amu^½ Å in mass-weighted distance, and give 1.19 eV to phonons, so the emission peaks at 4.07 eV. Of that relaxation, 0.41 eV is the correction for the cell's size, mostly for the ions' polarisation beyond it. The motion and its forces are only those within the cell. By the forces that set off that motion, the phonons' mean energy is 68 meV, and so the Huang–Rhys factor is 18. That makes the band 0.67 eV wide at half its height in the cold, and 0.72 eV at 300 K. The two states' parabolas cross 3.5 eV up, which is the classical barrier to capture without light. Any error in HSE06's gap passes into these energies. Stiff modes rule the phonons' mean energy, so the Huang–Rhys factor is a lower bound. The electron is taken from its band's edge, though by this method it first traps itself in this crystal, by 0.55 eV, which would lower the zero-phonon line by as much. In our tests in GaN, this method's emission peaks were 0.15 to 0.9 eV too low.", "At a charge of +1, but for the move of the valence-band top to HSE06's, holes are bound hardly more deeply than in the perfect crystal, if at all, and may lie on the host. So that charge isn't counted. Whether a charge more positive than 0 is stable isn't known, since that turns on an energy that this method can't give.", "These numbers aren't settled, and are only for information. With the Fermi level at the valence-band top, the formation energy came out at 1.00 eV at a charge of +1. Counted from the valence-band top, the runs put the level (+1/0) at 0.89 eV.", "O₂ is taken as no richer than at 1000 K and 1 bar, and all else is at 0 K. With the Fermi level less than 3.37 eV below the conduction-band bottom its energy is below zero, so it would form until it had pushed the Fermi level back.", "The remaining notes are on the crystal's structure and ground state.", "The crystal lies 12 meV per atom above another structure of this formula, a measured one (COD 1542007) in space group C2/c."]}, "run_times": {"this_property": ["Our DFT code, r²SCAN single point (32 atoms, 24 k-points): 12 s on 4 vCPUs (AMD EPYC).", "Our DFT code, HSE06 single point with band energies (32 atoms, 18 k-points, bands at 2 k-points): 91 s on 16 vCPUs (AMD EPYC).", "Our DFT code, r²SCAN single point with band energies (32 atoms, 54 k-points, bands at 4 k-points): 13 s on 16 vCPUs (AMD EPYC).", "Our DFT code, r²SCAN DFPT Γ-point phonons, permittivity and Born charges with their ground state (32 atoms, 24 k-points, further k-points of its own for the field's response): 72 s on 16 vCPUs (AMD EPYC).", "pydefect, finite-size charge corrections, 9 runs: 2 to 3 s each on 4 vCPUs (AMD EPYC), summing to 24 s.", "Its runs, timed or not, include those on the perfect crystal, and any on an element, but not those behind its hull of competing phases."]}}